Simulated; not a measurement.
{"film": "amorphous Sc₂O₃", "guest": "In", "method": "Plane-wave PAW DFT in our DFT code, at Γ, in fixed periodic cells with one added atom of the guest. Many starts were proposed by a learned potential, and r²SCAN found every structure here, with a cutoff of 330 eV, coarse grids and a held total spin. Energies are single points at those structures, with a free spin and the program's search for lower electronic states, in r²SCAN, r²SCAN+rVV10 and PBEsol at 570 eV, and in HSE06 and DD-PBE0 at 510 eV. (The cutoffs are smooth, and the program's warnings quote their upper ends, 10% higher.) Another method may prefer another site, spin or path than r²SCAN's. DD-PBE0 is PBE0 with 1/ε∞ of exact exchange, here 0.23. A full shell with a wide gap was tested for a magnetic state only in r²SCAN. There is no spin–orbit coupling, and no thermal or zero-point term. A cell's highest filled and lowest empty Kohn–Sham levels are given where they lie at the guest, shifted for its images, which can put them outside the gap.", "cells": "The film is modelled by 6 periodic cells, with no surface, which were chosen from 11 for a low energy and a wide gap. First the learned potential PET-MAD-S 1.6 quenched them from the melt at a median rate of about 300 K/ps, with springs to keep hot anions from pairing. r²SCAN, in an earlier build of our DFT code, then aged each by keeping whichever of over 100 local disturbances lowered it, and r²SCAN+rVV10 relaxed it to zero stress. This record uses 2 of them.", "check_against_measurements": "We found no measured energy of solution or charge level to check these against. Ten ions' bonds in silica, two silicate glasses and As₂Se₃ were a mean of 3.7% from those in X-ray absorption, and mostly too long, which missed our mark of 3%. The measured ions have compensating charges nearby, which these lack, and six are in a glass of another composition.", "known_errors": "Cells scatter by a median 0.14 eV, and in 10 trials another seed's first search moved the stablest energy by a mean of 0.15 eV (each about 6% of a typical one), and at worst by 0.65 eV. In cells four times as large, 9 energies at charge +1 moved by a mean of 0.02 eV (about 1%), 16 at +2 by 0.10 eV (2%), and 10 at higher charges by 0.25 eV (5%), and at worst by 0.53 eV. About a tenth of charged sites have a potential that is centred away from the guest, and can be further off. VASP's r²SCAN, at the same structures, differed from 21 energies of solution by a mean of 0.04 eV (1.5%). A search twice as hard found a site over 0.1 eV lower for 16 of 81 charges, and ended that much higher for 3. Real films have rarer and deeper sites, and other defects, than a few small cells do, and their density may differ.", "film_alone": {"atoms_in_a_cell": {"O": 63, "Sc": 42}, "density_g_per_cm3": 3.88, "r²SCAN_permittivity_at_Γ_as_a_median_of_three_cells": {"static": 20.17, "optical": 4.29}, "gap_at_Γ_eV": {"r²SCAN": 4.35, "r²SCAN+rVV10": 4.34, "PBEsol": 3.83, "HSE06": 5.58, "DD-PBE0": 6.14}}, "definitions": "An energy of solution is that of moving one atom from its own crystal (tetragonal In, relaxed in each semilocal method on a dense mesh), or from the vacuum, to the lowest site found in a cell. Any electrons go to or from the middle of that method's gap. A real contact sets another Fermi level, and each eV higher adds the charge × 1 eV, so a negative energy needn't mean that the metal dissolves. A charge is the whole cell's, and needn't be the guest's oxidation state. Its images are corrected by Kumagai and Oba's scheme. Charges from 0 to +3 were tried. A learned potential relaxed over 100 starts in a cell, in its voids and its bonds, and at each charge r²SCAN relaxed the lowest few and some others. In cell 2 r²SCAN also started from low sites found there for Au, Ag and La. The guest replaces no atom, so a slow reaction with the film could end lower. A charge has values only if r²SCAN leaves no loose electron, hole or spin in the film in at least half of the cells, though the film's own bonds may take up or give a pair of electrons. A level under 0 or over the gap lies in a band. Two of the film's atoms count as bonded up to 0.33 Å over their covalent radii's sum, unless both are Si, Ge, B or P and they share two or more N, O or C neighbours. A bond is listed as broken or made only if their distance also changes by over 0.5 Å, and a metal's contacts with metals, Si or Ge aren't listed.", "stablest_charge_at_mid-gap": {"r²SCAN": "+3", "r²SCAN+rVV10": "+3", "PBEsol": "+3", "HSE06": "+3", "DD-PBE0": "+3"}, "its_mean_energy_of_solution_eV": {"from_its_crystal": {"r²SCAN": 0.16, "r²SCAN+rVV10": -0.05, "PBEsol": 0.22}, "from_the_free_atom": {"r²SCAN": -2.23, "r²SCAN+rVV10": -2.7, "PBEsol": -2.51, "HSE06": -2.18, "DD-PBE0": -2.14}}, "references'_moments_μB": {"the_free_atom": 1.0}, "mean_charge_levels_over_the_valence_edge_eV": {"r²SCAN": {"+3/+1": 2.69}, "r²SCAN+rVV10": {"+3/+1": 2.66}, "PBEsol": {"+3/+1": 2.35}, "HSE06": {"+3/+1": 3.43}, "DD-PBE0": {"+3/+1": 3.69}}, "methods_agree_on": {"the_stablest_charge": true, "the_sign_from_its_crystal": false, "the_sign_from_the_free_atom": true}, "by_charge": {"+3": {"mean_from_its_crystal_eV": {"r²SCAN": 0.16, "r²SCAN+rVV10": -0.05, "PBEsol": 0.22}, "mean_from_the_free_atom_eV": {"r²SCAN": -2.23, "r²SCAN+rVV10": -2.7, "PBEsol": -2.51, "HSE06": -2.18, "DD-PBE0": -2.14}, "r²SCAN_lowest_sites": {"cell 1": {"from_its_crystal_eV": -0.21, "charge_correction_in_that_eV": 0.54, "film's_bonds_changed": {"broken": {"Sc–O": 16}, "made": {"Sc–O": 14}}, "neighbours_Å": "O 2.01, O 2.04, O 2.18, O 2.25, O 2.31, O 2.34", "guest's_Bader_charge_e": 1.9, "cell's_moment_μB": 0}, "cell 2": {"charge_correction_in_that_eV": 0.72, "film's_bonds_changed": {"broken": {"Sc–O": 23}, "made": {"Sc–O": 27}}, "neighbours_Å": "O 2.12, O 2.17, O 2.19, O 2.26, O 2.31, O 2.33", "guest's_Bader_charge_e": 1.91, "cell's_moment_μB": 0}}}}, "charges_with_no_value": {"0": "In r²SCAN an electron lies in the film, away from the guest, in most or all of the cells."}, "run_times": ["the guest's starting places, by geometry alone, 2 runs: 6 to 7 s each on 4 vCPUs (AMD EPYC 9755).", "relaxations with a learned potential, and not DFT, 16 runs (106 atoms): 6 to 17 s each on one shared H100.", "relaxations at each charge, in r²SCAN at the searches' cutoff, in our DFT code, 2 runs (106 atoms): 49 to 57 s each on one H100.", "relaxations at each charge, in r²SCAN at the searches' cutoff, in our DFT code, 5 runs (106 atoms): 146 to 479 s each on 4 vCPUs (AMD EPYC 9755).", "single points in r²SCAN, then r²SCAN+rVV10, then PBEsol, with the search for lower states, in our DFT code, 8 runs (105 to 106 atoms): 90 to 752 s each on 8 vCPUs (AMD EPYC, AMD EPYC 9755).", "single points in HSE06, then DD-PBE0, with the search for lower states, in our DFT code, 2 runs (105 atoms): 17 to 23 s each on one H200.", "relaxations of the film with the guest taken out, in r²SCAN at the searches' cutoff, in our DFT code, 3 runs (105 atoms): 274 to 533 s each on 4 vCPUs (AMD EPYC 9755).", "single points in r²SCAN, with the search for lower states, in our DFT code, 3 runs (105 atoms): 150 to 212 s each on 8 vCPUs (AMD EPYC 9755).", "single points in HSE06, then DD-PBE0, with the search for lower states, in our DFT code, 6 runs (106 atoms): 15 to 71 s each on one H100.", "the free atom in r²SCAN, in our DFT code (1 atoms): 252 s on 8 vCPUs (AMD EPYC).", "the free atom in r²SCAN+rVV10, in our DFT code (1 atoms): 210 s on 8 vCPUs (AMD EPYC).", "the free atom in PBEsol, in our DFT code (1 atoms): 164 s on 8 vCPUs (AMD EPYC).", "the free atom in HSE06, in our DFT code (1 atoms): 143 s on 8 vCPUs (AMD EPYC).", "the free atom in DD-PBE0, in our DFT code (1 atoms): 913 s on 8 vCPUs (Intel Xeon).", "the guest's own crystal, relaxed in r²SCAN, in our DFT code (1 atoms): 46 s on 8 vCPUs (AMD EPYC).", "the guest's own crystal, relaxed in r²SCAN+rVV10, in our DFT code (1 atoms): 32 s on 8 vCPUs (AMD EPYC).", "the guest's own crystal, relaxed in PBEsol, in our DFT code (1 atoms): 26 s on 8 vCPUs (AMD EPYC)."]}